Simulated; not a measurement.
{"formula": "CsVCl3", "space_group": "P6_3/mmc", "property": "magnetic ground state among collinear orders", "method": {"name": "r²SCAN+U+rVV10 (U = 1 eV on V)", "program": "dft", "known_error": "On oxides and halides with a U in our tests, it told rightly whether a magnet has a net moment or is an antiferromagnet in 158 of 184, missed measured ordered moments by 0.3 μB on average, and gave an order to 10 of 11 that really have none. Its competing phases and elements may have used one too. Put on one zero, their energies agreed within 0.13 meV per atom in nine of ten, but about one magnetic run in fifty ended in another state."}, "notes": ["The moments are spins alone, and a site's is that within a sphere whose radius is about 0.4 of its atom's shortest bond.", "In our tests on five chlorides and bromides, the gap in r²SCAN with a U was up to 1.5 eV too narrow."], "caution": "Some of these results are doubtful; see the notes after them.", "structure": {"cell": {"a": 7.182, "c": 6.005}, "sites": [["Cs", "2c", "1/3", "2/3", 0.25], ["V", "2a", 0, 0, 0], ["Cl", "6h", 0.8404, 0.6808, 0.25]], "relaxed_in": "r²SCAN+U+rVV10 (U = 1 eV on V)", "starting_structure": "a measured one from the Crystallography Open Database"}, "values": {"magnetic_order": "antiferromagnetic", "kind_of_order_is_decided_in_this_method": true, "net_moment_μB_per_formula_unit": 0.0, "site_moments_μB": {"V": [2.44, -2.44]}, "list_of_orders": [{"order": "the ground state's order (spins opposed in all of the V–V pairs at 3.08 Å and 2/3 at 7.15 Å)", "energy_meV_per_magnetic_atom": -106}, {"order": "spins opposed in all of the V–V pairs at 3.08 Å and none at 7.15 Å", "energy_meV_per_magnetic_atom": -106}, {"order": "spins opposed in half of the V–V pairs at 3.08 Å and 2/3 at 7.15 Å", "energy_meV_per_magnetic_atom": -56}, {"order": "spins opposed in half of the V–V pairs at 3.08 Å and none at 7.15 Å", "energy_meV_per_magnetic_atom": -55}, {"order": "parallel spins", "energy_meV_per_magnetic_atom": 0}]}, "measured": ["The measured magnetic order is antiferromagnetic, at low temperature (quoted by Manuel et al., Physical Review B, 2011).", "The measured ordered moment of its V atoms is 1.97 μB, extrapolated to 0 K, by neutron scattering (quoted by Collins and Petrenko, arXiv:cond-mat/9706153, 1997).", "A real order can be non-collinear, or repeat over a longer distance than any of the few arrangements that are calculated.", "An ordered moment that is measured by neutrons includes the orbital part, and in an antiferromagnet is lowered by zero-point fluctuations of the spins, while a calculated one is the spin within a sphere."], "ground_state": {"method": "r²SCAN+U+rVV10", "program": "dft", "energy_above_hull_meV_per_atom": 0}, "notes_on_the_results": {"notes": ["By their coarse meshes of k-points, the list's energies can be several meV off.", "An estimate puts this formula's other structure higher. It rests on a stored DFT result in the DFT code's r²SCAN+U, shifted by a fit to the scale of the DFT code's r²SCAN+U+rVV10. Only the shift depends on a structure that a learned potential relaxed.", "Spins are opposed in all of the V–V pairs at 3.00 Å. The spins form alternating (102) layers, 2.7 Å apart.", "This is the lowest state found from seven collinear starts. The list's distances and energies, per V, are from rougher runs with fewer k-points, on the structure relaxed from parallel spins. With the two compared states relaxed and with the full k-points, this state lies 120 meV per V below parallel spins. The list leaves out further states, from −0.4 up."]}}